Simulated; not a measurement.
{"formula": "SmAsS", "space_group": "Pnma", "property": "Bader charges", "method": {"name": "r²SCAN, with Bader's analysis of the density", "program": "our DFT code", "known_error": "In our tests on ten compounds of lanthanides with 4f in the core, our DFT code's charge on the lanthanide was 0.03 to 0.08 e higher than VASP's, and no other element's differed by more."}, "notes": ["A Bader charge is not an oxidation state: in a salt it's usually smaller, and in an alloy it also counts how the atoms share the space.", "Our own script averages the atoms' charges, and gives any maximum of the density on a bond between two like atoms of a non-metal or metalloid to those atoms.", "Electrons between the atoms, as in an electride, count as an atom's unless the density has a maximum there.", "The remaining notes are on the crystal's structure and ground state.", "Sm is calculated as trivalent, with its 4f electrons held in the core, so their moment and levels are left out. Its PAW file is pslibrary's, regenerated with an added f projector that was set by agreement with VASP.", "Sm's empty 4f level may really lie below the conduction band, and narrow the gap."], "caution": "The crystal's structure or ground state is in some doubt; see the notes after the results.", "values": {"mean_charges_e": {"Sm": 1.85, "As": -0.54, "S": -1.31}, "mean_basin_volumes_Å3": {"Sm": 17.2, "As": 23.2, "S": 25.3}}, "structure": {"cell": {"a": 17.316, "b": 3.872, "c": 3.919}, "sites": [["Sm", "4c", 0.1454, 0.25, 0.2666], ["As", "4c", 0.0016, 0.25, 0.7886], ["S", "4c", 0.3132, 0.25, 0.2641]], "relaxed_in": "r²SCAN", "starting_structure": "a measured one from the Crystallography Open Database"}, "ground_state": {"method": "r²SCAN", "program": "our DFT code", "energy_above_hull_meV_per_atom": 0, "magnetic_order_without_4f_moments": "none"}, "notes_on_the_results": {"notes": ["The remaining notes are on the crystal's structure and ground state.", "The ground state's bands, in r²SCAN, touch or overlap only slightly, and that functional can close a real gap."]}, "run_times": {"this_property": ["Our DFT code, r²SCAN single point with Bader charges (12 atoms, 160 k-points): 44 s on 4 vCPUs (AMD EPYC)."]}}